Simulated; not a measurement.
{"formula": "Ca(OH)Cl", "space_group": "P6_3mc", "property": "band gap", "method": {"name": "HSE06, without phonons or spin–orbit coupling, but for the values that name the coupling", "program": "dft"}, "values": {"band_gap_eV": 6.9, "gap_type": "direct", "valence_top_at": "Γ", "conduction_bottom_at": "Γ", "least_direct_gap_eV": 6.9, "band_gap_with_spin_orbit_eV": 6.87}, "structure": {"cell": {"a": 3.866, "c": 9.81}, "sites": [["Ca", "2b", "1/3", "2/3", 0], ["O", "2a", 0, 0, 0.0667], ["H", "2a", 0, 0, 0.1652], ["Cl", "2b", "1/3", "2/3", 0.3164]], "relaxed_in": "r²SCAN", "starting_structure": "a calculated one from the Materials Project"}, "ground_state": {"method": "r²SCAN", "program": "dft", "energy_above_hull_meV_per_atom": 0, "band_gap_eV": 6.12, "magnetic_order": "none"}, "notes_on_the_results": {"notes": ["The gap with spin–orbit coupling is HSE06's, less the 0.03 eV that the coupling takes from the gap in r²SCAN on this structure."], "on_the_method": {"known_error": "In our tests on 19 crystals other than halides to which it gave over 6 eV, HSE06 missed the measured gap, mostly an edge of absorption, by 0.65 eV on average, and was usually too narrow."}}, "run_times": {"this_property": ["HSE06 single point with band energies (8 atoms, 50 k-points, bands at 5 k-points): 9 s on 16 vCPUs (AMD EPYC).", "r²SCAN+SOC single point with band energies (8 atoms, 108 k-points, with a search for the band edges over many further k-points): 9 s on 16 vCPUs (AMD EPYC).", "Together these used 4.8 vCPU-minutes.", "Of these, the runs added for a study of the band edges with spin–orbit coupling (methods run: r²SCAN+SOC) used 2.4 vCPU-minutes.", "A calculation may also rest on runs that weren't added for it."]}}